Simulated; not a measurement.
{"formula": "ScCu2Zn", "space_group": "P6_3/mmc", "property": "orbital make-up of the electronic states", "method": {"name": "r²SCAN, with Löwdin's projections of the states", "program": "our DFT code", "known_error": "In our tests on 61 crystals, our DFT code and VASP agreed within 0.05 eV on a centre and 1 point on a share nine times in ten, but another choice of orbitals often changes a share by 10 to 60% of itself, and typically moves a centre by 0.1 eV, or by 0.3 for an early metal's d and 0.7 for a metal's p."}, "notes": ["Our DFT code projects the states on free atoms' orbitals, made orthogonal by Löwdin's method, and our own script averages over energy, so counts and shares are approximate.", "A shell's centre is the mean energy of the middle 80% of its filled states, over all its element's atoms, and its marks are the means around their 10% and 90% points. Its count includes its share of the bonds, so a formally empty shell has one too.", "In our tests against measurement (in arXiv:1505.05245 and arXiv:2007.11150), r²SCAN put the d states of Zn and Cd 1.6 to 3.2 eV too high.", "Energies are from the Fermi level, and states are counted down to −12 eV, or −17 for Sc 3d and Zn 3d. A shell may have gaps between its marks, so its centre is a mean and needn't be a level. Weight in a distant band can pull a mark far out, and the centre too.", "Densities of states are of both spins, and are converged to about 5%, except beside narrow peaks and in dips. Those at the Fermi level are averaged over about 0.1 eV, so beside a steep edge they take in its tail.", "The d shell of Sc is wide enough to take in part of the neighbours' states, so its weight in the filled states and at the Fermi level can be too high."], "caution": "Some of these results are doubtful; see the notes after them.", "structure": {"cell": {"a": 4.171, "c": 7.995}, "sites": [["Sc", "2c", "1/3", "2/3", 0.25], ["Cu", "4f", "1/3", "2/3", 0.5851], ["Zn", "2a", 0, 0, 0]], "relaxed_in": "r²SCAN", "starting_structure": "a calculated one from the Open Quantum Materials Database"}, "values": {"filled_shells": {"Sc 3d": {"electrons_per_atom": 2.0, "centre_eV": -2.06, "lower_mark_eV": -5.1, "upper_mark_eV": -0.2}, "Cu 3d": {"electrons_per_atom": 9.7, "centre_eV": -3.35, "lower_mark_eV": -4.2, "upper_mark_eV": -2.6}, "Zn 3d": {"electrons_per_atom": 10.0, "centre_eV": -7.32, "lower_mark_eV": -7.5, "upper_mark_eV": -7.0}}, "states_at_the_fermi_level_per_eV_per_atom": 0.61, "mean_states_per_eV_per_atom_in_ranges_from_the_fermi_level": {"−1.5 to 0 eV": 0.45, "−0.3 to 0 eV": 0.61, "0 to 0.3 eV": 0.48, "0 to 1.5 eV": 0.44}, "shares_at_the_fermi_level_percent": {"Sc 3d": 45, "Cu 3d": 6, "the rest": 48}, "states_at_the_fermi_level_per_eV_per_atom_of_its_element": {"Sc 3d": 1.11, "Cu 3d": 0.073, "Zn 3d": 0.012}}, "ground_state": {"method": "r²SCAN", "program": "our DFT code", "energy_above_hull_meV_per_atom": 6, "magnetic_order": "none"}, "notes_on_the_results": {"notes": ["Within 1.5 eV of the Fermi level the density of states, per eV and atom and averaged over about 0.1 eV, is highest (0.64) at −0.05 eV. Within 1.5 eV of the Fermi level it is lowest (0.29) at the upper end of that range.", "The rest of the states lies in shells that aren't named, such as most elements' outer s, or in no orbital, as between the atoms. At the Fermi level it is so large that the named shells are a poor description. Most metals' empty p shells aren't projected on, so their neighbours' counts and shares take in part of that weight."]}, "run_times": {"this_property": ["Our DFT code, r²SCAN single point with density of states (8 atoms, 500 k-points, 2,916-point k-mesh for the density of states): 27 s on 4 vCPUs (AMD EPYC)."]}}